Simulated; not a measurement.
{"formula": "RhO(OH)", "space_group": "Pmn2_1", "property": "spin–orbit splittings at the band edges", "method": {"name": "r²SCAN with spin–orbit coupling", "program": "dft", "known_error": "In our tests on 11 semiconductors with no atom heavier than tellurium, r²SCAN's split-off energies were typically 5% under the measured ones (in Carrier and Wei, arXiv:cond-mat/0403409), while its gaps are usually too narrow, and its spin splittings have had only one test against measurement (Sakano et al., arXiv:1205.3005)."}, "notes": ["The bands, and so the gap, were made self-consistent with spin–orbit coupling, with no atom moved.", "Coordinates of k are in the reciprocal axes of the conventional cell.", "The remaining notes are on the crystal's structure and ground state.", "In our tests on compounds of Rh, Ir, Pd, Pt or Au with oxygen or a halogen, the gap in r²SCAN was typically 30 to 50% narrower than HSE06's, which may itself be too wide."], "values": {"r²SCAN_gap_without_the_coupling_eV": 1.37, "r²SCAN_gap_with_the_coupling_eV": 1.34, "valence_top_at": "near k = (0.5, 0.17, 0)", "conduction_bottom_at": "near k = (0, 0.17, 0)", "valence_spin_splitting_meV": 0, "conduction_spin_splitting_meV": 4}, "structure": {"cell": {"a": 3.095, "b": 4.938, "c": 4.323}, "sites": [["Rh", "2a", 0, 0.2416, 0], ["O", "2a", 0, 0.6102, 0.2333], ["O", "2a", 0, 0.8894, 0.7632], ["H", "2a", 0, 0.7312, 0.0327]], "relaxed_in": "r²SCAN", "starting_structure": "a calculated one from the Alexandria database"}, "ground_state": {"method": "r²SCAN", "program": "dft", "energy_above_hull_meV_per_atom": 0, "magnetic_order": "none"}, "notes_on_the_results": {"notes": ["Without the coupling, neither edge is a threefold level that lies clear of the other bands, so no split-off energy is given.", "Spins at the valence edge: the band's two branches lie within 1 meV of each other. The edge is a valley away from the k-points at which time reversal makes them meet, so it has no linear coefficient. Of such points the band comes nearest to the edge at the zone-boundary point k = (0.5, 0, 0), 7.1 meV lower, near which its branches part by 2αk, with α of 0.09 eV Å along [0 0 1], 0.08 along [1 0 0], and next to nothing at right angles to both.", "Spins at the conduction edge: the band's two branches lie 4.3 meV apart. The edge is a valley away from the k-points at which time reversal makes them meet, so it has no linear coefficient."]}, "run_times": {"this_property": ["r²SCAN+SOC single point with band energies (8 atoms, 144 k-points, with a search for the band edges over many further k-points): 9 s on 16 vCPUs (AMD EPYC)."]}}